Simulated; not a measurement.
{"formula": "Na3Sc3CrTe8", "space_group": "R-3m", "property": "electric field gradients and quadrupole couplings", "method": {"name": "r²SCAN+rVV10", "program": "dft", "known_error": "In our tests on 74 crystals, none a known magnet or with a U, 83 quadrupole couplings lay typically 10% from the measured ones, but small ones can be far off, and in four salts with nearly degenerate d orbitals Fe's Mössbauer splittings were mostly 1.6 to 3 times too large."}, "notes": ["The gradients are for atoms at rest. Vzz is the tensor's principal value of largest size. A coupling is the size of eQVzz/h, for the isotope's tabulated quadrupole moment Q (Stone, IAEA, INDC(NDS)-0833, 2021). A site's number counts its element's sites in the structure's order.", "Spin–orbit coupling is left out, which can move the gradients at and beside Te. In our tests it moved some heavy elements' by next to nothing, and Bi's in Bi₂Se₃ by over half.", "The gradients are those of the magnetic state, whose order, uneven filling of the orbitals or slight distortion can give a site a gradient or an asymmetry that the structure's symmetry forbids. Where it makes a site's atoms differ, the largest is given. An NQR line leaves out the hyperfine field of that order, which would split it.", "The remaining notes are on the crystal's structure and ground state.", "r²SCAN+rVV10 can give a metal moments that are too large, or that the real one lacks, and can choose the wrong order."], "caution": "Some of these results are doubtful; see the notes after them.", "structure": {"cell": {"a": 8.145, "c": 22.911}, "sites": [["Na", "9d", 0.5, 0, 0.5], ["Sc", "9e", 0.5, 0, 0], ["Cr", "3a", 0, 0, 0], ["Te", "6c", 0, 0, 0.2588], ["Te", "18h", 0.1607, 0.8393, 0.072]], "relaxed_in": "r²SCAN+rVV10", "starting_structure": "a calculated one from the Alexandria database"}, "values": {"sites": {"Na": {"Vzz_1e21_V_per_m2": -0.25, "asymmetry": 0.19, "Vzz_axis": "at 61° to its shortest bond (to Te)", "isotope": "23Na", "quadrupole_coupling_size_MHz": 0.637, "highest_NQR_line_MHz": 0.321}, "Sc": {"Vzz_1e21_V_per_m2": -0.83, "asymmetry": 0.74, "isotope": "45Sc", "quadrupole_coupling_size_MHz": 4.41, "highest_NQR_line_MHz": 0.891}, "Cr": {"Vzz_1e21_V_per_m2": -1.45, "asymmetry": 0.0, "isotope": "53Cr", "quadrupole_coupling_size_MHz": 5.28, "highest_NQR_line_MHz": 2.64}, "Te1": {"Vzz_1e21_V_per_m2": -4.54, "asymmetry": 0.0}, "Te2": {"Vzz_1e21_V_per_m2": 15.7, "asymmetry": 0.5}}}, "ground_state": {"method": "r²SCAN+rVV10", "program": "dft", "energy_above_hull_meV_per_atom": 44, "magnetic_order": "ferromagnetic"}, "notes_on_the_results": {"notes": ["At Sc, Cr, Te1 and Te2, a coarser mesh of k-points may change the gradient by up to a quarter, or by 0.04 × 10²¹ V/m² where it is small.", "The remaining notes are on the crystal's structure and ground state.", "The ground state's Fermi level lies about 0.6 eV below a gap of about 0.4 eV, with 1 hole between them for every 15 atoms."]}, "run_times": {"this_property": ["r²SCAN+rVV10 single point with electric field gradients, 2 runs (15 atoms, spin-polarised): 26 s (6×6×6 k-mesh) and 33 s (448 k-points) on 16 vCPUs (AMD EPYC)."]}}